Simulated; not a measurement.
{"formula": "Sr2GaTaO6", "space_group": "I4/m", "property": "point defect", "of": {"defect": "Ti on Ta's site"}, "method": {"name": "HSE06 supercell at one k-point, with the atoms held where r²SCAN left them after a search in PBEsol, and corrected for its size", "program": "VASP 6.6.1, with our DFT code for the band gap and the permittivities, and pydefect 0.10.1 for the correction", "known_error": "Only two deep acceptors' levels were checked, which were 0.06 and 0.13 eV deeper than measured; it binds localised holes less deeply than our study in r²SCAN, by up to 2 eV in the widest gaps."}, "notes": ["Charges from +3 to −2 were calculated, in a supercell of 60 atoms whose images lie 9.6 Å apart. There, at one mean-value k-point, away from Γ, VASP relaxed 17 defect structures with PBEsol, and then, with r²SCAN, the best at each charge that the defect held. A relaxation stops, often at its first step in the second functional, once it is predicted to gain under 4 meV more in the first or 8 meV in the second, and that gain is counted. One that runs out of steps may have up to 50 meV left. The size correction (after Kumagai and Oba) uses a static permittivity of 25 to 27 by axis.", "This Ti has no valence electron left to give once the defect's charge is −1, so at +1 the further holes are on the host's atoms. Only the nearest neighbours are listed, so longer bonds may be left out.", "The remaining notes are on the crystal's structure and ground state.", "In a wide-gap oxide of Ti, V, Nb, Ta, Mo or W, the gap in r²SCAN is typically 0 to 15% below the measured edge of absorption, by our tests.", "With spin–orbit coupling a gap in r²SCAN is usually too narrow, so it needn't be nearer the real one than the gap without."], "caution": "Some of these results are doubtful; see the notes after them.", "structure": {"cell": {"a": 5.561, "c": 7.927}, "sites": [["Sr", "4d", 0, 0.5, 0.25], ["Ga", "2a", 0, 0, 0], ["Ta", "2b", 0, 0, 0.5], ["O", "4e", 0, 0, 0.2503], ["O", "8h", 0.2222, 0.2777, 0]], "relaxed_in": "r²SCAN", "starting_structure": "a measured one from the Crystallography Open Database"}, "values": {"host_band_gap_eV": 5.66, "stable_charges": null, "transition_levels": [{"charges": "+1/-1", "above_valence_band_eV": null, "below_conduction_band_eV": null}, {"charges": "-1/-2", "above_valence_band_eV": 4.66, "below_conduction_band_eV": 1.0}]}, "ground_state": {"method": "r²SCAN", "program": "our DFT code", "energy_above_hull_meV_per_atom": 0, "magnetic_order": "none"}, "notes_on_the_results": {"notes": ["VASP then ran HSE06 on six of the defect's structures and on the perfect cell, with the atoms held. Those are the states that were stable in r²SCAN or might become so, with any other spin that lay lowest in PBEsol but that neither of the two could hold, and the hybrid hasn't tested any other charge. The valence-band top is the perfect cell's highest level, moved by r²SCAN's step from its k-point to the true top, and the gap of 5.7 eV is HSE06's by our DFT code. These values leave out spin–orbit coupling, which narrows the ground state's gap by 0.11 eV.", "A charge of +2 isn't counted, since its last carriers may belong to the host, and stay near the defect only in so small a cell. But it may be a real state of the defect.", "As the Fermi level rises through the gap, the defect's charge seems to go from +2 to +1, then −1, then −2. (+2/+1) isn't settled, and came out 0.03 eV above the valence-band top and 5.63 eV below the conduction-band bottom. (+1/−1) isn't settled: at a charge of 0, the study in r²SCAN, with self-interaction taken out, traps its hole, and the hybrid binds it less than that study does, and by under 0.6 eV if at all, on a structure from that study. Whatever that state's energy, the charges +1 and −1 cross 0.85 eV above the valence-band top and 4.81 eV below the conduction-band bottom, so the acceptor level is at least that deep. The charge of +1 may not be stable at all, since the state at a charge of 0 may lie lower. (−1/−2) lies 4.66 eV above the valence-band top and 1.00 eV below the conduction-band bottom.", "Counting from the valence-band top, the study from r²SCAN's energies, in the same gap, has (+1/0) unsettled at 0.56 eV; (0/−1) at 0.90 eV; (−1/−2) at 5.04 eV. That study's energy at a charge of 0 isn't plain r²SCAN's, whose self-interaction tends to spread a carrier. The trapped hole's energy is taken from its orbital, as calculated in the same structure without that carrier.", "At a charge of −1, it has 6 O at 1.97 Å, where Ta had 6 O at 1.98 Å. At a charge of −2, with one unpaired electron and 94% of the atoms' spin on one Ti, it has 6 O at 2.01 to 2.05 Å, where Ta had 6 O at 1.98 Å. At a charge of +1, it has 6 O at 1.83 to 2.02 Å, where Ta had 6 O at 1.98 Å, and lies 0.3 Å off the site, and 2 O atoms have moved 0.6 to 0.7 Å off their sites, and two O have formed a bond of 1.54 Å. At a charge of +2, with one unpaired electron and 49% of the atoms' spin on three O, it has 6 O at 1.82 to 2.03 Å, where Ta had 6 O at 1.98 Å, and lies 0.3 Å off the site, and 2 O atoms have moved 0.7 Å off their sites, and two O have formed a bond of 1.49 Å.", "At a charge of +2, HSE06 leaves a force of 1.2 eV/Å, net of any in the perfect cell, on an atom, so that state might gain up to some tenths of an eV by relaxing. With self-interaction taken out, the study in r²SCAN traps a hole 0.90 eV from the valence-band top, at a charge of 0. Methods can differ by half an eV or more on such a carrier, even on one structure.", "Where Ti has a partly filled d or f shell, its levels are less sure, since its structures and spins come from semilocal functionals, and a hybrid too can misplace such a shell. That near the valence-band top, and at so high a charge, (+2/+1) may not lie in the gap at all, given the error of the correction for the cell's size.", "These further numbers aren't settled. A state at a charge of 0 isn't counted, since a carrier is bound less than in r²SCAN with its self-interaction taken out. If it is counted, then by HSE06's own states, at +2, +1, 0, −1 and −2, the metastable (0/−1) lies 0.60 eV above the valence-band top.", "In the study in r²SCAN, the last electron at a charge of −2 is bound hardly more deeply, if at all, than one that traps itself in the perfect crystal, which gains 0.56 eV with its self-interaction avoided. So it may belong or pass to the host, and that charge may not be stable. In such a compound of Ta, HSE06's gap may be too wide as well as too narrow, and the levels' depths err with it."]}, "run_times": {"this_property": ["Our DFT code, HSE06 single point with band energies (10 atoms, 4×4×4 k-mesh, bands at 3 k-points): 24 s on 16 vCPUs (AMD EPYC).", "Our DFT code, r²SCAN single point with band energies (10 atoms, 6×6×6 k-mesh, bands at 4 k-points): 11 s on 4 vCPUs (AMD EPYC).", "Our DFT code, r²SCAN DFPT Γ-point phonons, permittivity and Born charges with their ground state (10 atoms, 4×4×4 k-mesh, further k-points of its own for the field's response): 21 s on 16 vCPUs (Intel Xeon).", "pydefect, finite-size charge corrections, 28 runs: 2 to 3 s each on 4 vCPUs (AMD EPYC), summing to 67 s.", "Its runs, timed or not, include those on the perfect crystal, and the semilocal search for the defect's structures."]}}